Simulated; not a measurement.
{"formula": "AgCuCr2O4", "space_group": "P-6m2", "property": "magnetic ground state among collinear orders", "method": {"name": "r²SCAN+U (U = 1 eV on Cr)", "program": "dft", "known_error": "On oxides and halides with a U in our tests, it told rightly whether a magnet has a net moment or is an antiferromagnet in 158 of 184, missed measured ordered moments by 0.3 μB on average, and gave an order to 10 of 11 that really have none. Its competing phases and elements may have used any of our builds. Put on one zero, their energies agreed within 0.13 meV per atom in nine of ten, but about one magnetic run in fifty ended in another state."}, "notes": ["The moments are spins alone, and a site's is that within a sphere whose radius is about 0.4 of its atom's shortest bond.", "In our tests on oxides, the gap in r²SCAN with a U missed measured ones by 0.5 eV on average, and was about as often too wide as too narrow.", "The nearest spins form triangles, whose three spins can't all be opposed. So a non-collinear order, which this search leaves out, may be lower."], "caution": "Some of these results are doubtful; see the notes after them.", "values": {"magnetic_order": "antiferromagnetic", "kind_of_order_is_decided_in_this_method": true, "net_moment_μB_per_formula_unit": 0.0, "site_moments_μB": {"Cr": [2.44, -2.44]}, "list_of_orders": [{"order": "spins opposed in none of the Cr–Cr pairs at 2.99 Å, all at 5.67 Å and all at 6.18 Å", "energy_meV_per_magnetic_atom": -1.6}, {"order": "spins opposed in none of the Cr–Cr pairs at 2.99 Å, none at 5.67 Å and all at 6.18 Å", "energy_meV_per_magnetic_atom": -1.6}, {"order": "spins opposed in none of the Cr–Cr pairs at 2.99 Å, all at 5.67 Å and none at 6.18 Å", "energy_meV_per_magnetic_atom": -0.1}, {"order": "parallel spins", "energy_meV_per_magnetic_atom": 0}, {"order": "the ground state's order (spins opposed in 2/3 of the Cr–Cr pairs at 2.99 Å, all at 5.67 Å and none at 6.18 Å)", "energy_meV_per_magnetic_atom": 0.5}]}, "structure": {"cell": {"a": 2.978, "c": 11.902}, "sites": [["Ag", "1a", 0, 0, 0], ["Cu", "1d", "1/3", "2/3", 0.5], ["Cr", "2i", "2/3", "1/3", 0.2608], ["O", "2g", 0, 0, 0.1763], ["O", "2h", "1/3", "2/3", 0.3457]], "relaxed_in": "r²SCAN+U (U = 1 eV on Cr)", "starting_structure": "a calculated one from the Open Quantum Materials Database"}, "ground_state": {"method": "r²SCAN+U", "program": "dft", "energy_above_hull_meV_per_atom": 0}, "notes_on_the_results": {"notes": ["By their coarse meshes of k-points, the list's energies can be several meV off.", "Spins are opposed in 2/3 of the Cr–Cr pairs at 2.98 Å.", "This is the lowest state found from 11 collinear starts. The list's distances and energies, per Cr, are from rougher runs with fewer k-points, on the structure relaxed from parallel spins. With the two compared states relaxed and with the full k-points, this state lies 3.7 meV per Cr below parallel spins. The order that is lowest in the list ends 2.1 meV per Cr above this one. The list leaves out further states, from +0.6 up.", "In its magnetic order, a distortion strains the crystal by up to 0.3% and shifts atoms by up to 0.01 Å, which is averaged out in the structure that is given."]}}